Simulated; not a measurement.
{"formula": "C17H14O7", "space_group": "P-1", "property": "Bader charges", "method": {"name": "r²SCAN+rVV10, with Bader's analysis of the density", "program": "our DFT code", "known_error": "In our tests on over 100 crystals, our DFT code's and VASP's mean charges of an element differed by 0.01 e in the median, and by about 0.3 e at most, in perchlorates, where our DFT code's match a calculation with all the electrons."}, "notes": ["Sites are numbered by element in the order of the structure's list, and are given only where an element's atoms differ by 0.05 e or more.", "A Bader charge is not an oxidation state: in a salt it's usually smaller, and in an alloy it also counts how the atoms share the space.", "Our own script averages the atoms' charges, and gives any maximum of the density on a bond between two like atoms of a non-metal or metalloid to those atoms.", "The remaining notes are on the crystal's structure and ground state.", "In a crystal of molecules, the gap in r²SCAN+rVV10 was typically 35 to 45% narrower than by G₀W₀ in our tests."], "structure": {"cell": {"a": 6.554, "b": 8.432, "c": 13.538, "alpha": 101.32, "beta": 104.64, "gamma": 96.89}, "sites": [["C", "2i", 0.0103, 0.0301, 0.3182], ["C", "2i", 0.0165, 0.808, 0.6523], ["C", "2i", 0.0734, 0.262, 0.6912], ["C", "2i", 0.0737, 0.7159, 0.2468], ["C", "2i", 0.1044, 0.0988, 0.6558], ["C", "2i", 0.1229, 0.252, 0.0367], ["C", "2i", 0.1611, 0.7754, 0.594], ["C", "2i", 0.188, 0.848, 0.2272], ["C", "2i", 0.251, 0.0617, 0.5972], ["C", "2i", 0.2771, 0.9014, 0.5657], ["C", "2i", 0.3123, 0.3642, 0.3698], ["C", "2i", 0.3199, 0.1313, 0.9266], ["C", "2i", 0.3527, 0.8508, 0.173], ["C", "2i", 0.3814, 0.9879, 0.8809], ["C", "2i", 0.4216, 0.2836, 0.9218], ["C", "2i", 0.4174, 0.7081, 0.1278], ["C", "2i", 0.458, 0.0032, 0.1674], ["H", "2i", 0.0046, 0.2064, 0.0727], ["H", "2i", 0.0228, 0.4891, 0.244], ["H", "2i", 0.0601, 0.3368, 0.9901], ["H", "2i", 0.1314, 0.548, 0.6004], ["H", "2i", 0.2698, 0.3154, 0.0979], ["H", "2i", 0.3022, 0.8702, 0.8855], ["H", "2i", 0.3346, 0.4282, 0.451], ["H", "2i", 0.3429, 0.5896, 0.1323], ["H", "2i", 0.3206, 0.2868, 0.6041], ["H", "2i", 0.3779, 0.4467, 0.3284], ["H", "2i", 0.3873, 0.8719, 0.5201], ["H", "2i", 0.3892, 0.2567, 0.3671], ["H", "2i", 0.3723, 0.3957, 0.954], ["H", "2i", 0.4122, 0.1155, 0.2016], ["O", "2i", 0.0858, 0.3162, 0.3159], ["O", "2i", 0.0955, 0.5601, 0.2094], ["O", "2i", 0.1512, 0.0019, 0.2623], ["O", "2i", 0.1626, 0.1102, 0.9729], ["O", "2i", 0.1707, 0.3862, 0.6712], ["O", "2i", 0.1959, 0.622, 0.5646], ["O", "2i", 0.3658, 0.1845, 0.5735]], "relaxed_in": "r²SCAN+rVV10", "starting_structure": "a measured one from the Crystallography Open Database"}, "values": {"mean_charges_e": {"C": 0.34, "H": 0.19, "O": -1.19}, "charges_of_unlike_sites_e": {"C1": 0.53, "C2": 0.59, "C3": 0.88, "C4": 0.6, "C5": 0.03, "C6": 0.47, "C7": 0.6, "C8": 0.52, "C9": 0.6, "C10": 0.01, "C11": 0.42, "C12": 0.54, "C13": 0.02, "C14": 0.0, "C15": -0.03, "C16": -0.03, "C17": -0.01, "H1": 0.07, "H2": 0.63, "H3": 0.04, "H4": 0.64, "H5": 0.03, "H6": 0.06, "H7": 0.06, "H8": 0.09, "H9": 0.64, "H10": 0.05, "H11": 0.12, "H12": 0.06, "H13": 0.05, "H14": 0.07, "O1": -1.16, "O2": -1.19, "O3": -1.18, "O4": -1.15, "O5": -1.24, "O6": -1.2, "O7": -1.21}, "mean_basin_volumes_Å3": {"C": 9.0, "H": 5.5, "O": 15.2}}, "ground_state": {"method": "r²SCAN+rVV10", "program": "our DFT code", "energy_above_hull_meV_per_atom": 260, "magnetic_order": "none"}, "notes_on_the_results": {"notes": ["The basins leave out 4% of the cell, where the density is under 0.001 electrons per bohr³."]}, "run_times": {"this_property": ["Our DFT code, r²SCAN+rVV10 single point with Bader charges (76 atoms, 72 k-points): 80 s on 16 vCPUs (Intel Xeon)."]}}